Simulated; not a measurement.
{"formula": "PdAg5Au6", "space_group": "C2/m", "property": "Mössbauer parameters", "of": {"nucleus": "197Au"}, "method": {"name": "r²SCAN", "program": "dft", "known_error": "Those of linear gold(I) were 11 to 38% too small, and those of square-planar gold(III) up to 1.9 mm/s off, most of all where the measured one is near zero."}, "notes": ["Spin–orbit coupling is left out, which can move the gradients at and beside Au. In our tests it moved some heavy elements' by next to nothing, and Bi's in Bi₂Se₃ by over half."], "caution": "Some of these results are doubtful; see the notes after them.", "structure": {"cell": {"a": 9.612, "b": 8.709, "c": 5.004, "beta": 100.58}, "sites": [["Pd", "2a", 0, 0, 0], ["Ag", "2d", 0, 0.5, 0.5], ["Ag", "4g", 0, 0.3314, 0], ["Ag", "4h", 0, 0.1655, 0.5], ["Au", "4i", 0.249, 0, 0.7548], ["Au", "8j", 0.2481, 0.1657, 0.2506]], "relaxed_in": "r²SCAN", "starting_structure": "a calculated one from the Alexandria database"}, "values": {"sites": {"Au1": {"isomer_shift_mm_per_s": null, "quadrupole_splitting_mm_per_s": 0.7, "Vzz_1e21_V_per_m2": 6.48, "asymmetry": 0.36, "Vzz_axis": "at 78° to its shortest bond (to Au)"}, "Au2": {"isomer_shift_mm_per_s": null, "quadrupole_splitting_mm_per_s": 0.71, "Vzz_1e21_V_per_m2": 6.51, "asymmetry": 0.39, "Vzz_axis": "at 31° to its shortest bond (to Ag)"}}}, "ground_state": {"method": "r²SCAN", "program": "dft", "energy_above_hull_meV_per_atom": 18, "magnetic_order": "none"}, "notes_on_the_results": {"notes": ["The parameters are for atoms at rest. Velocities are for the γ ray of 77.3 keV. The splitting has the sign of eQVzz, for the ground level's tabulated quadrupole moment Q of +547 mb (Stone, IAEA, INDC(NDS)-0833, 2021). A site's number counts its element's sites in the structure's order.", "At Au1 the isomer shift comes out as +0.07 mm/s.", "At Au1, a coarser mesh of k-points changes the quadrupole splitting by 0.04 mm/s.", "At Au2 the isomer shift comes out as +0.11 mm/s.", "By Löwdin's projections in the DFT code, Au1's d orbitals hold 9.78 electrons, and dxy + dx²−y² − (dxz + dyz)/2 − dz² is −0.01, with z along the axis of Vzz; Au2's d orbitals hold 9.78 electrons, and dxy + dx²−y² − (dxz + dyz)/2 − dz² is −0.01, with z along the axis of Vzz. These counts move charge from anions to cations, so they compare only between sites with like neighbours, and to about 0.03 electron. A positive imbalance makes Vzz more positive, but uneven p orbitals, which aren't counted, often outweigh it.", "The isomer shift is against a source in Pt, from the density at the nucleus by a straight line that is fitted to the measured shifts of 12 sites. It misses those by nearly a fifth of their range, so the shift isn't given as a value."]}, "run_times": {"this_property": ["r²SCAN single point with electric field gradients (12 atoms, 1,008 k-points): 33 s on 16 vCPUs (Intel Xeon).", "r²SCAN single point with electric field gradients on a coarser k-mesh as a check (12 atoms, 500 k-points): 66 s on 4 vCPUs (Intel Xeon).", "r²SCAN single point (12 atoms, 500 k-points): 43 s on 16 vCPUs (Intel Xeon).", "Together these used 25 vCPU-minutes."]}}